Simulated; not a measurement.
{"material": "amorphous Zr₅₈La₄₂ oxide", "family": "optical oxide films and glasses", "design": {"base": "Zr", "second": "La", "second_percent": 42, "third": null, "third_percent": 0, "fourth": null, "fourth_percent": 0}, "nominal_atomic_percent": {"La": 15.05, "O": 64.16, "Zr": 20.79}, "method": "One cell of this glass, which learned potentials quenched from the melt and DFT then relaxed. One cell's values scatter about the glass's. Springs kept the hot anions from pairing. So fast a quench leaves more disorder than a real glass has, and the composition may really crystallise or unmix. VASP then calculated the cells in r²SCAN+rVV10 at one k-point, without spin. A learned potential proposes how the ions follow a strain or a field, and directions in which it slides are pinned. That can leave one cell's modulus a fifth too high. The moduli are Voigt's averages, an upper bound. Neighbours are counted within 1.32 times the cation's usual distance to its three nearest anions, and their means are over the cations. The mean bond length averages each kind of bond's median. The formation energy is from the elements' crystals and molecules, with no correction. The electrons' responses are plain r²SCAN's. The spectrum is of independent electrons on a finer mesh, with the empty bands raised by HSE06's shift. Tauc's line is fitted where α is 30,000 to 200,000 per cm, and no gap is given where it ends well below the cells' lowest transitions. The index is at 633 nm, from ε∞ in a finite field, with that spectrum's dispersion.", "check_against_measurements": {"summary": "Against measurements on dense films and bulk glasses of oxides and oxynitrides, this method's mean error, and its root-mean-square error in a change, were: density 1% low and 5% (45 cases); Young's modulus 18% low and 21% (29 cases); index 1% high and 3% (34 cases); dielectric constant κ 3% low and 37% (76 cases); Tauc gap 13% low and 23% (31 cases, and 1 with no value). Over amorphous materials of all sorts, they were 1% high and 2% for 50 bond lengths, and 1% high and 13% for 53 coordination numbers. No formation energy or thermal conductivity was compared.", "properties": {"density": {"bar": "met", "least_change_taken_as_resolved": "12%"}, "Young's modulus": {"bar": "missed, with an error in a change of 21% (23% among films), against a bar of 11% and 64% for predicting no change", "least_change_taken_as_resolved": "26%"}, "refractive index": {"bar": "missed, with an error in a change of 4.1% among films, against a bar of 3.5% and 19% for predicting no change", "least_change_taken_as_resolved": "7%"}, "dielectric constant κ": {"bar": "missed, with an error in a change of 37% (45% among films), against a bar of 15% and 90% for predicting no change", "least_change_taken_as_resolved": "57%"}, "Tauc gap": {"bar": "missed, with an error in a change of 23%, against a bar of 9% and 39% for predicting no change", "least_change_taken_as_resolved": "26%"}, "mean bond length": {"bar": "missed, with an error in a change of 2.7% among films, against a bar of 2% and 22% for predicting no change", "least_change_taken_as_resolved": "4%"}, "mean coordination number": {"bar": "missed, with an error in a change of 13% (15% among films), against a bar of 10% and 69% for predicting no change", "least_change_taken_as_resolved": "17%"}}}, "known_limit": "In the comparison with measurements, five of nine films with much La or Zr had a calculated κ of 1.6 to 1.8 times the measured one, though two of LaLuO₃ had a third too little. So a rise in κ that comes from adding either may not be real.", "atoms_in_the_cell": {"La": 16, "O": 66, "Zr": 21}, "density_g_per_cm3": 5.892, "youngs_modulus_gpa": 104.283, "mean_coordination": 6.676, "mean_bond_length_angstrom": 2.306, "formation_energy_ev_per_atom": -3.712, "static_dielectric_constant": 26.19, "refractive_index": 2.134, "tauc_gap_ev": 5.071, "bulk_modulus_gpa": 106.36, "shear_modulus_gpa": 39.011, "electronic_dielectric_constant": 4.404, "hse06_gap_between_levels_at_gamma_ev": 5.078, "failures": [], "structure_from_the_learned_potential": {"cubic_cell_side_angstrom": 11.371, "positions_angstrom": {"La": [[5.54, 3.98, 10.484], [8.365, 1.195, 9.443], [2.357, 8.816, 10.035], [7.832, 9.724, 1.975], [0.081, 3.125, 6.507], [4.321, 10.172, 2.078], [1.795, 6.699, 4.981], [4.554, 10.354, 7.497], [6.672, 8.039, 10.326], [2.032, 0.352, 4.484], [10.041, 7.272, 1.025], [3.708, 6.405, 1.559], [3.579, 2.92, 7.476], [6.536, 7.832, 4.81], [4.857, 4.34, 4.261], [9.604, 5.584, 4.3]], "O": [[2.399, 10.664, 6.587], [6.242, 0.114, 8.839], [3.053, 4.289, 0.438], [11.289, 7.333, 3.256], [2.505, 2.798, 5.092], [8.568, 8.609, 6.051], [6.473, 10.219, 5.853], [4.351, 6.565, 5.677], [1.584, 6.278, 9.766], [10.481, 5.313, 11.024], [5.616, 3.916, 1.699], [3.094, 8.575, 0.758], [4.72, 1.126, 6.495], [1.717, 10.574, 2.273], [8.819, 10.377, 8.421], [10.558, 9.69, 2.371], [4.093, 2.149, 10.022], [4.483, 1.095, 1.061], [0.299, 4.68, 4.619], [7.708, 1.261, 6.235], [0.262, 3.908, 1.66], [3.713, 10.658, 9.645], [10.41, 1.338, 1.911], [1.323, 6.618, 1.103], [1.234, 3.03, 10.37], [2.273, 2.01, 2.336], [0.941, 9.212, 4.742], [0.293, 9.173, 0.052], [8.304, 2.569, 2.364], [10.336, 0.141, 10.629], [2.79, 5.055, 3.352], [1.527, 0.608, 11.227], [1.67, 4.952, 7.048], [0.008, 1.8, 4.4], [8.862, 9.067, 11.048], [10.677, 7.124, 5.97], [4.391, 8.048, 8.823], [8.227, 5.45, 6.24], [6.052, 2.412, 3.995], [8.947, 10.956, 4.238], [7.84, 4.406, 11.326], [0.648, 10.466, 8.807], [4.52, 4.871, 8.636], [4.193, 11.084, 4.208], [5.738, 3.914, 6.359], [6.525, 0.164, 2.792], [5.588, 6.183, 0.092], [8.691, 7.955, 3.516], [6.543, 5.793, 3.512], [9.755, 2.812, 10.585], [2.875, 7.897, 3.254], [6.005, 10.059, 0.182], [7.77, 3.436, 8.507], [1.594, 1.84, 7.815], [1.832, 7.84, 7.298], [10.299, 5.135, 8.012], [10.619, 7.998, 8.495], [5.924, 8.746, 2.866], [9.159, 3.186, 5.059], [6.77, 1.716, 11.232], [7.69, 7.355, 1.008], [8.323, 6.494, 9.327], [10.328, 1.781, 8.175], [6.67, 7.312, 7.466], [10.485, 10.362, 6.15], [9.12, 5.223, 2.049]], "Zr": [[7.098, 5.544, 1.565], [9.736, 3.415, 1.089], [5.839, 0.614, 4.904], [6.334, 1.977, 1.894], [9.097, 4.642, 9.639], [4.846, 6.53, 7.612], [0.644, 6.319, 8.041], [1.314, 8.542, 2.226], [9.488, 1.512, 3.814], [5.212, 0.322, 10.506], [0.496, 1.295, 9.389], [2.755, 2.184, 0.369], [8.894, 7.02, 7.361], [7.601, 3.399, 6.483], [0.07, 11.163, 1.07], [0.828, 9.576, 6.91], [10.243, 8.956, 4.443], [10.236, 9.618, 9.733], [8.444, 10.663, 6.451], [1.476, 3.527, 3.413], [1.148, 4.945, 11.277]]}}, "structure_relaxed_by_dft": {"cubic_cell_side_angstrom": 11.354, "positions_angstrom": {"La": [[5.577, 3.963, 10.448], [8.327, 1.175, 9.425], [2.331, 8.786, 9.999], [7.813, 9.683, 1.956], [0.064, 3.146, 6.483], [4.319, 10.131, 2.081], [1.811, 6.706, 4.96], [4.539, 10.311, 7.485], [6.66, 8.036, 10.296], [2.047, 0.387, 4.493], [10.036, 7.23, 1.007], [3.723, 6.393, 1.522], [3.541, 2.921, 7.476], [6.521, 7.801, 4.819], [4.854, 4.325, 4.244], [9.597, 5.628, 4.313]], "O": [[2.385, 10.651, 6.584], [6.237, 0.036, 8.837], [3.055, 4.294, 0.434], [11.275, 7.356, 3.237], [2.527, 2.812, 5.063], [8.567, 8.583, 6.05], [6.449, 10.175, 5.849], [4.368, 6.601, 5.676], [1.565, 6.295, 9.733], [10.463, 5.278, 11.033], [5.61, 3.913, 1.69], [3.103, 8.55, 0.733], [4.703, 1.117, 6.49], [1.719, 10.568, 2.259], [8.798, 10.338, 8.422], [10.52, 9.742, 2.384], [4.106, 2.143, 10.003], [4.468, 1.084, 1.059], [0.312, 4.705, 4.582], [7.685, 1.254, 6.236], [0.29, 3.871, 1.63], [3.686, 10.645, 9.627], [10.376, 1.352, 1.902], [1.311, 6.616, 1.085], [1.259, 3.062, 10.302], [2.287, 2.002, 2.328], [0.928, 9.204, 4.748], [0.282, 9.167, 0.072], [8.271, 2.554, 2.356], [10.294, 0.149, 10.618], [2.803, 5.063, 3.337], [1.497, 0.654, 11.193], [1.706, 4.937, 7.025], [0.008, 1.825, 4.372], [8.832, 9.073, 11.052], [10.714, 7.055, 6.059], [4.393, 8.052, 8.848], [8.207, 5.461, 6.261], [6.004, 2.381, 3.971], [8.925, 10.941, 4.236], [7.87, 4.35, 11.334], [0.623, 10.461, 8.795], [4.529, 4.87, 8.624], [4.179, 11.042, 4.214], [5.721, 3.91, 6.35], [6.512, 0.142, 2.787], [5.615, 6.158, 0.077], [8.698, 7.936, 3.53], [6.56, 5.761, 3.523], [9.806, 2.779, 10.542], [2.878, 7.918, 3.233], [5.976, 10.018, 0.182], [7.7, 3.427, 8.537], [1.546, 1.847, 7.79], [1.857, 7.847, 7.303], [10.314, 5.066, 8.007], [10.609, 7.971, 8.53], [5.907, 8.685, 2.858], [9.124, 3.201, 5.045], [6.768, 1.681, 11.206], [7.689, 7.333, 1.02], [8.34, 6.471, 9.344], [10.26, 1.802, 8.121], [6.661, 7.334, 7.517], [10.459, 10.363, 6.142], [9.125, 5.203, 2.071]], "Zr": [[7.112, 5.515, 1.577], [9.734, 3.387, 1.075], [5.822, 0.597, 4.904], [6.318, 1.963, 1.888], [9.102, 4.605, 9.62], [4.825, 6.54, 7.623], [0.638, 6.306, 7.986], [1.318, 8.536, 2.201], [9.457, 1.532, 3.814], [5.189, 0.3, 10.49], [0.44, 1.341, 9.376], [2.756, 2.195, 0.36], [8.886, 7.021, 7.379], [7.586, 3.407, 6.498], [0.071, 11.173, 1.064], [0.815, 9.564, 6.897], [10.223, 9.038, 4.383], [10.218, 9.606, 9.733], [8.415, 10.632, 6.456], [1.481, 3.537, 3.388], [1.156, 4.947, 11.224]]}}, "run_times": ["melt and quench on the learned potential PET-MAD-S 1.6, 6 runs (98 to 103 atoms): 8,258 to 15,128 s each on 4 vCPUs (AMD EPYC).", "r²SCAN+rVV10 relaxation in VASP, 6 runs (98 to 103 atoms): 631 to 994 s each on 16 vCPUs (AMD EPYC, Intel Xeon).", "r²SCAN response to a field in VASP, 4 runs (98 to 103 atoms): 1,781 to 3,157 s each on 16 vCPUs (AMD EPYC, Intel Xeon).", "r²SCAN+rVV10 force constants in VASP, 4 runs (98 to 103 atoms): 882 to 1,643 s each on 16 vCPUs (AMD EPYC, Intel Xeon).", "r²SCAN+rVV10 elastic constants in VASP, 6 runs (98 to 103 atoms): 1,070 to 3,351 s each on 16 vCPUs (AMD EPYC, Intel Xeon).", "HSE06 levels in VASP, 4 runs (98 to 103 atoms): 393 to 617 s each on 16 vCPUs (AMD EPYC, Intel Xeon).", "r²SCAN optical spectrum in VASP, 4 runs (98 to 103 atoms): 985 to 1,576 s each on 16 vCPUs (AMD EPYC, Intel Xeon).", "r²SCAN response to a field in VASP (again, by damped steps, as the Born charges had missed their sum rule) (98 atoms): 6,436 s on 16 vCPUs (AMD EPYC)."]}